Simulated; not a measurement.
{"fragment": "cyclo[CH2CH2CH2CH2CH2]", "formula": "C5H10", "face": "NiAl(100)", "about": "Part of a network of reactions for the thermal atomic layer deposition of NiAl on itself. The slab was cut from the crystal at rev-vdW-DF2's lattice (a = 2.881 Å), and is 8.6 Å thick, with its lowest 57% of atoms held and Al outermost. In rev-vdW-DF2 its surface energy is 26% above that of the lowest face that was tried, (110), at chemical potentials midway between those of the film's equilibria with its two neighbouring solids. In rev-vdW-DF2's tests of this slab with Cl, CO and an adatom, a finer k-mesh than the energies' moved an energy of adsorption by up to 0.02 eV (1.4%), a wider cell (where the site was the same) by 0.007 eV (0.4%), and more held layers by 0.03 eV (1.9%), where the percentages are of those energies' mean size.", "method": "Plane-wave PAW DFT. rev-vdW-DF2 made the structures and vibrations, from starts that learned potentials proposed, and r²SCAN+rVV10, optB88-vdW and RPBE are single points on those structures. optB88-vdW is close kin to rev-vdW-DF2, so their agreement shows little, and RPBE has no dispersion, so it binds large fragments too weakly. A star marks what is adsorbed. Each fragment is alone in its cell on a clean face, where a film that grows is crowded and rough. Energies are electronic, with no zero-point energy unless they say so. The slab is Al48Ni36, with its lowest 48 atoms held, in a cell of 1.00 nm² by 27.5 Å, with a dipole correction. Its k-mesh is 2×2 shifted for structures and 3×3 shifted for energies, which are extrapolated from a Gaussian smearing of 0.2 eV. Each energy had a search for lower electronic states. rev-vdW-DF2's also tested for a magnet, and the other methods have spin only where it found one. Free molecules and solids were relaxed in rev-vdW-DF2 too, in cells and meshes of their own, and each method has one cutoff for them and the slab. Atoms count as bonded within 1.22 times the sum of their covalent radii plus 0.1 Å, and hollows of different stacking aren't told apart. Wavenumbers are with the slab held still, so by the reduced mass the stretch of a bond to one of its atoms is too low, by up to about half where that atom is much the lighter.", "search": "The learned potential PET-MAD relaxed 112 starts, which were made by docking it at random sites. It then tried 96 changes to the lowest. Another learned potential relaxed 144 more starts. DFT relaxed 5 of the proposed structures.", "known_errors": ["Against 9 binding energies of H, O and small molecules on Ru, Rh and Ir, derived from measurements, the mean absolute error was 0.33 eV (29% of the mean size) in rev-vdW-DF2, 0.49 (43%) in r²SCAN+rVV10, 0.33 (29%) in optB88-vdW and 0.29 (25%) in RPBE. In rev-vdW-DF2, all of them were too strong. RPBE's error is mostly that of NH₃ and two alkanes, which it binds too weakly or not at all. In rev-vdW-DF2, 7 differences between them of over 0.2 eV (0.61 on average) were 25% off, and 100% had the right sign. So rev-vdW-DF2 missed our pass mark (0.2 eV and 25%, with differences under 50% off and 85% right in sign). Trends between faces are barely tested. No measured case had a halogen, a precursor or a large ligand, or was on Mo or a compound.", "A random 75 early fragments were searched again, about three times as hard and from another seed. In rev-vdW-DF2 that found a state over 0.1 eV lower (3% of a mean formation energy) in 6 of them, by at most 0.8 eV. The larger ones among them had had about 50 to 65 starts on PET-MAD, where later ones have 112."], "adsorption_energy_eV": {"reaction": "cyclo[CH2CH2CH2CH2CH2](g) → cyclo[CH2CH2CH2CH2CH2]*", "rev-vdW-DF2": -0.4, "r²SCAN+rVV10": -0.39, "optB88-vdW": -0.47, "RPBE": 0.18, "range": "0.65 eV, 181% of their mean size (0.08 eV without RPBE)", "signs": "differ, but only by RPBE's"}, "formation_energy_eV": {"reaction": "5 CH4(g) → cyclo[CH2CH2CH2CH2CH2]* + 5 H2(g)", "rev-vdW-DF2": 3.06, "r²SCAN+rVV10": 3.54, "optB88-vdW": 3.01, "RPBE": 4.29, "range": "1.28 eV, 37% of their mean size (0.53 eV without RPBE)", "signs": "agree"}, "desorption": {"about": "Whole, by detailed balance with an ideal gas, assuming that every collision sticks with no barrier, on 15 sites a nm². It may react sooner. The adsorbate's atoms vibrate harmonically on a rigid slab, with imaginary modes and those under 50 cm⁻¹ raised to that, which understates the entropy of what is loosely bound.", "°C": [200, 300, 400], "rev-vdW-DF2_zero_point_change_on_adsorbing_eV": -0.03, "free_energy_of_adsorption_at_10_Pa_eV": {"rev-vdW-DF2": [0.71, 0.94, 1.16], "r²SCAN+rVV10": [0.72, 0.95, 1.17], "optB88-vdW": [0.64, 0.87, 1.09]}, "log10_rate_constant_per_s": {"rev-vdW-DF2": [11.6, 12.2, 12.6], "r²SCAN+rVV10": [11.7, 12.3, 12.7], "optB88-vdW": [10.8, 11.6, 12.1], "range": [0.9, 0.7, 0.6]}, "unbound_at_this_structure_or_too_weakly_bound_for_a_rate_in": ["RPBE"]}, "in_rev-vdW-DF2": {"bonded": "no bond to the slab", "bonds_to_the_slab_Å": "none, and the nearest contact is 2.48 Å", "own_bonds_Å": {"C1–C4": 1.53, "C4–C7": 1.54, "C7–C10": 1.55, "C1–C13": 1.53, "C10–C13": 1.54}, "bader_charge_e": -0.12, "bader_charges_e": {"C1": 0.04, "C4": 0.03, "C7": 0.03, "C10": 0.03, "C13": 0.03}, "work_function_eV": {"clean": 4.22, "with_it": 3.82}, "largest_move_of_a_slab_atom_Å": 0.05, "wavenumbers_cm-1": "22 36 52 58 67 75 91 259 532 601 732 787 838 872 887 896 929 960 1017 1031 1139 1152 1173 1186 1231 1248 1256 1269 1296 1298 1398 1406 1424 1430 1447 2738 2753 2895 2901 2927 2961 2972 2977 2987 2993", "structure_Å": "C1 0.00 0.00 4.01; H2 0.03 0.06 5.11; H3 0.58 0.85 3.61; C4 -1.45 -0.02 3.52; H5 -1.46 0.21 2.43; H6 -2.10 0.73 4.00; C7 -1.93 -1.47 3.74; H8 -2.46 -1.56 4.70; H9 -2.64 -1.78 2.96; C10 -0.64 -2.34 3.74; H11 -0.66 -3.11 2.95; H12 -0.54 -2.88 4.70; C13 0.53 -1.36 3.55; H14 1.46 -1.67 4.05; H15 0.78 -1.29 2.46"}, "run_times": ["a search for a fragment's poses with the learned potential PET-MAD (99 atoms): 661 s on 16 vCPUs (Intel Xeon).", "relaxations with a learned potential, and not DFT (99 atoms): 29 s on one shared H100.", "rev-vdW-DF2 relaxation of a slab, 6 runs (84 to 99 atoms): 53 to 491 s each on 16 vCPUs (AMD EPYC, Intel Xeon).", "rev-vdW-DF2 single point on a slab, with a search for lower electronic states, 3 runs (84 to 99 atoms): 37 to 299 s each on 16 vCPUs (AMD EPYC, Intel Xeon).", "r²SCAN+rVV10 single point on a slab, with a search for lower electronic states, 2 runs (84 to 99 atoms): 130 to 257 s each on 16 vCPUs (AMD EPYC, Intel Xeon).", "optB88-vdW single point on a slab, with a search for lower electronic states, 2 runs (84 to 99 atoms): 46 to 73 s each on 16 vCPUs (AMD EPYC, Intel Xeon).", "RPBE single point on a slab, with a search for lower electronic states, 2 runs (84 to 99 atoms): 39 to 44 s each on 16 vCPUs (AMD EPYC, Intel Xeon).", "rev-vdW-DF2 force constants of an adsorbate by finite differences in the DFT code, 3 runs (99 atoms): 765 to 1,605 s each on 16 vCPUs (Intel Xeon)."]}